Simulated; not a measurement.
{"formula": "YTiC2", "space_group": "P6_3/mmc", "property": "optical response and colour of a metal", "method": {"name": "r²SCAN", "program": "dft", "known_error": "In our tests on 21 metals, its reflectance near 633 nm missed the measured one by 4 percentage points in the median, but by 19 to 28 in copper, TiN and AuAl₂, and in an earlier test by 38 in VN."}, "notes": ["The spectrum is that of independent particles, without local fields or spin–orbit coupling. The free electrons' damping isn't calculated, but taken as 0.1 eV. The transitions between bands are smeared by 0.1 eV, and their lifetimes, which would smooth peaks and dips, are left out.", "A reflectance is a flat surface's at normal incidence, and the colour is that of its mirror reflection in daylight. They and ε are means over polarisations. The film is free-standing and has that mean ε, and the sunlight is AM1.5G. The sphere is far smaller than the wavelength, and a value for a range is a mean over photon energy. The dip is the lowest clear local minimum from 390 to 750 nm, and its place is only rough.", "The lowest plasmon is taken as the first energy at which ε₁ rises through zero with an ε₂ under 2, or under 5 if that zero is sharp. The strongest peak of energy loss can lie far higher. Over 8 eV ε₁ often grazes zero, so the plasmon can be many eV wide, and another zero could have counted. Its energy hasn't been tested against measurement."], "values": {"unscreened_plasma_energy_of_free_electrons_eV": 3.74, "least_unscreened_plasma_energy_over_polarisations_eV": 3.35, "polarisation_of_plasmon_and_onset": "along c", "lowest_plasmon_eV": 14.08, "interband_onset_eV": 0.77, "reflectance_percent": {"450 nm": 27, "550 nm": 30, "633 nm": 34, "650 nm": 36}, "permittivity_at_633_nm": {"ε1": 3.7, "ε2": 8.2}, "dip_in_reflectance": {"wavelength_nm": 480, "reflectance_percent": 26}, "interband_ε2": {"0.5 eV": 11, "0.75 eV": 8.0, "1 eV": 6.6, "1.25 eV": 6.3, "1.5 eV": 11, "2 eV": 7.8, "3 eV": 6.1, "5 eV": 8.3}, "colour_CIELAB": {"L*": 62, "a*": 4, "b*": 5, "C*": 7}, "sunlight_absorbed_by_an_opaque_piece_percent": 62, "daylight_through_a_10_nm_film_percent": 51, "width_of_hyperbolic_range_eV": 0.0, "absorption_of_a_small_sphere_in_water_um2_per_um3": {"400 to 700 nm": 14, "700 to 1350 nm": 9.5}, "mean_interband_ε2_from_800_to_2500_nm": 7.9}, "structure": {"cell": {"a": 3.485, "c": 9.81}, "sites": [["Y", "2a", 0, 0, 0], ["Ti", "2c", "1/3", "2/3", 0.25], ["C", "4f", "1/3", "2/3", 0.6682]], "relaxed_in": "r²SCAN", "starting_structure": "a calculated one from the Open Quantum Materials Database"}, "ground_state": {"method": "r²SCAN", "program": "dft", "energy_above_hull_meV_per_atom": 68, "magnetic_order": "none"}, "notes_on_the_results": {"notes": ["The free electrons' plasma energy is 3.74 eV (3.3 across c and 4.4 along c). The plasmon is given for light polarised along c, where the crystal conducts best. That polarisation's ε₁ first rises through zero at 1.04 eV, but with an ε₂ of 4.7 that is too damped to count as a plasmon. With such a loss a zero counts only if its width is under a fifth of its energy, and this one's width is 0.22 eV, which depends on the assumed damping. The lowest zero that is sharp, or has little loss, is the plasmon at 14.08 eV.", "Up to 8 eV, the mean ε₂ of the transitions between bands has local peaks of 12 at 1.6 eV, 11 at 4.5 eV and 9.1 at 6.4 eV. For light polarised along c, the ε₂ of the transitions between bands first reaches 1 at 0.77 eV. A clear window, in which it stays under 1 just above the plasmon, is looked for only where the plasmon lies under 5 eV.", "Between 0.5 and 5 eV, a small sphere of it in water absorbs with its most prominent peak at 4.96 eV, where its cross-section for each volume is 51 μm² per μm³ and ε is −1.6 + 5.2i for the polarisation that absorbs most. The sphere's plasmon needs ε₁ near −3.5 and a small ε₂.", "From 6.45 eV to 8 eV, the highest that is looked at, ε₁ is negative for one polarisation and positive for another, and that is the widest of several such stretches. But to count as hyperbolic it has to be larger in size than ε₂ in both, and no such range is 0.05 eV wide. Within that stretch it comes nearest at 7.32 eV, where ε is −3.3 + 6.1i across c and 3.8 + 5.3i along c."]}, "run_times": {"this_property": ["r²SCAN single point with independent-particle optics (8 atoms, 735 k-points, 86 bands, k·p interpolation between the k-points): 47 s on 4 vCPUs (AMD EPYC)."]}}